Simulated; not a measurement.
{"formula": "La3CoBi", "space_group": "Pnma", "property": "altermagnetism and spin splitting", "method": {"name": "r²SCAN+rVV10", "program": "dft", "known_error": "Its classing of a given order agreed with a second analysis for all 137 antiferromagnets in our tests, so it is as sure as the calculated order and structure."}, "notes": ["In the calculated order, spins are parallel out to 4.70 Å, and opposed in all of the Co–Co pairs at 6.29 Å and in half at 7.06 Å. The real crystal's pattern can be another.", "The values leave out spin–orbit coupling.", "The remaining notes are on the crystal's structure and ground state.", "r²SCAN puts the magnetic metals Cr, Fe and Co too low in energy beside many of their compounds, so one that has been made can seem unstable, most of all where that element is among its competing phases."], "caution": "The crystal's structure or ground state is in some doubt; see the notes after the results.", "values": {"is_altermagnet": false, "largest_spin_moment_within_a_sphere_μB": 0.16}, "structure": {"cell": {"a": 8.477, "b": 4.696, "c": 15.124}, "sites": [["La", "4c", 0.0388, 0.25, 0.0934], ["La", "4c", 0.1452, 0.25, 0.505], ["La", "4c", 0.286, 0.25, 0.7973], ["Co", "4c", 0.175, 0.25, 0.9367], ["Bi", "4c", 0.4217, 0.25, 0.1805]], "relaxed_in": "r²SCAN+rVV10", "starting_structure": "a guess, made by putting other elements into another crystal's structure, and relaxing or resizing it with learned potentials"}, "ground_state": {"method": "r²SCAN+rVV10", "program": "dft", "energy_above_hull_meV_per_atom": 1, "magnetic_order": "antiferromagnetic", "kind_of_order_is_decided_in_this_method": false}, "notes_on_the_results": {"notes": ["It isn't an altermagnet, since a translation takes one spin's atoms to the other's, which makes the two spins' bands the same at every k-point. None of the orders that were searched is one.", "The remaining notes are on the crystal's structure and ground state.", "The magnetic order is undecided, since the lowest states are too close to rank with confidence. Only some starts reach its moments, and DFT often gives such a metal moments that the real one lacks, so this one's may not be real."]}}